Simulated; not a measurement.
{"formula": "Mo2O3", "space_group": "R-3c", "property": "core-level binding energy in X-ray photoemission", "of": {"line": "Mo 3d5/2"}, "method": {"name": "HSE06 without the valence electrons' spin–orbit coupling, with a core electron taken out of one atom in a supercell of 80 atoms, and the valence electrons relaxed (ΔSCF)", "program": "dft", "known_error": "In our tests without moments, this calculation in HSE06 put 15 measured lines of elements past Ti too low by 0.4 to 2.8 eV, so only differences between one element's crystals should be set against measurements."}, "notes": ["The spins were started in the crystal's antiferromagnetic order, but without its U. The calculated moment on Mo, if it is real, would split the line into a multiplet. The hole's spin is lined up with it in the cheaper way, and only that one energy is given. Whether the hole leaves its atom in the same spin state isn't checked.", "Counted from the valence band's top, an energy tells as much of that top as of the atom's charge, and a spectrum that is counted from the Fermi level would lie higher.", "The energies are the calculation's own, with no measured line to set their scale. In the supercell, the DFT code's search for a lower state of the electrons was off. Satellites, vibrations and surfaces are left out.", "The remaining notes are on the crystal's structure and ground state.", "The gap in r²SCAN+U may be too narrow, but a U on Mo or W can also open a gap in a crystal that is really a metal.", "r²SCAN+U can choose the wrong magnetic order, or give one to a crystal that really has none."], "caution": "The crystal's structure or ground state is in some doubt; see the notes after the results.", "values": {"binding_energy_from_the_valence_band_top_eV": 227.41, "counted_from": "the valence band's top"}, "structure": {"cell": {"a": 5.293, "c": 14.885}, "sites": [["Mo", "12c", 0, 0, 0.1546], ["O", "18e", 0.3099, 0, 0.25]], "relaxed_in": "r²SCAN+U (U = 2.7 eV on Mo)", "starting_structure": "a calculated one from the Open Quantum Materials Database"}, "ground_state": {"method": "r²SCAN+U", "program": "dft", "energy_above_hull_meV_per_atom": 0, "magnetic_order": "antiferromagnetic"}, "notes_on_the_results": {"notes": ["The same calculation in plain r²SCAN gives 229.25 eV. Part of that difference is the core's own, and alike in all of the element's crystals.", "The hole leaves the supercell charged. The DFT code adds 0.35 eV for its periodic images, with the electrons' permittivity of 6.0 to 6.3 that it gives in PBEsol+U.", "The remaining notes are on the crystal's structure and ground state.", "The crystal's relaxation moved far from the starting structure.", "The lowest calculated mixture of competing phases rests on the fitted energy of Mo, with which that metal's compounds are usually off by 0.1 eV for each of its atoms, and seldom by over 0.3. Alloys and other metal-rich compounds of Mo are left out in r²SCAN+U, and one of them might lower the mixture.", "A U works against bonds between atoms of Mo or W, and favours moments in their place. In this crystal, atoms of Mo or W have moments, and their polyhedra share edges or faces. Not all such neighbours really bond. But if these do, their moments, their couplings and the gap may be false, and a form with shorter bonds may be more stable. An oxide may also seem much more stable than it is: of 36 with such moments, the U lowered the energy above the hull in 28, and by over 100 meV per atom in 11."]}, "run_times": {"this_property": ["HSE06 single point (10 atoms, 72 k-points, spin-polarised): 28 s on 16 vCPUs (AMD EPYC).", "PBEsol+U DFPT permittivity and Born charges with their ground state (10 atoms, 108 k-points, further k-points of its own for the field's response, spin-polarised): 17 s on 16 vCPUs (AMD EPYC).", "pydefect, image-charge correction: 3 s on 4 vCPUs (AMD EPYC).", "HSE06 ΔSCF core-level binding energy from a ground state and a core-hole run (80 atoms, 9 k-points, spin-polarised): 33 min on 32 vCPUs (AMD EPYC).", "r²SCAN+U single point (10 atoms, 72 k-points, spin-polarised): 10 s on 4 vCPUs (AMD EPYC).", "r²SCAN single point (10 atoms, 72 k-points, spin-polarised): 9 s on 4 vCPUs (AMD EPYC).", "r²SCAN ΔSCF core-level binding energy from a ground state and a core-hole run (80 atoms, 9 k-points, spin-polarised): 2.1 min on 16 vCPUs (AMD EPYC).", "Together these used 19 vCPU-hours."]}}